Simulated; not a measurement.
{"formula": "Cs2CO3", "space_group": "P2_1/c", "property": "relaxed structure and ground state", "method": {"name": "PBE0", "program": "dft", "in_general": "The crystal is relaxed with density functional theory in a plane-wave PAW code, using PBE0, a hybrid functional with a quarter of exact exchange, with spin. DFT starts from a learned potential's guess (PET-MAD or PET-OMat) where that lies near the starting structure, and from the starting structure too where the guess goes far. A few collinear magnetic orders are tried wherever a moment survives, and the relaxation keeps the starting symmetry unless such an order lowers it. All this is at 0 K, for perfectly ordered crystals, without zero-point energy, spin–orbit coupling, a Hubbard U or long-range dispersion forces. Here r²SCAN relaxes each crystal first and searches its magnetic orders. PBE0 then relaxes it again on a coarser k-mesh, and its energy is corrected to the usual mesh by the change that r²SCAN shows between the two. In HSE06, where we tested it, that leaves an error of about 2 meV per atom in an insulator, and up to 20 in a metal. Where both functionals give a crystal no moments and a gap of over 0.15 eV, and r²SCAN shows that the coarser mesh displaces its structure, that is corrected in the same way."}, "values": {"volume_Å3_per_atom": 22.04, "density_g_per_cm3": 4.09, "formation_energy_eV_per_atom": -1.791, "band_gap_eV": 5.52, "least_direct_gap_eV": 5.52, "magnetic_order": "none"}, "structure": {"cell": {"a": 6.193, "b": 10.469, "c": 8.185, "beta": 94.6}, "sites": [["Cs", "4e", 0.2439, 0.2154, 0.483], ["Cs", "4e", 0.2566, 0.5831, 0.3286], ["C", "4e", 0.2489, 0.5829, 0.7328], ["O", "4e", 0.0789, 0.6351, 0.7838], ["O", "4e", 0.245, 0.0356, 0.1893], ["O", "4e", 0.4228, 0.6488, 0.7218]], "relaxed_in": "PBE0", "starting_structure": "a calculated one from the Materials Project", "before_relaxation": {"space_group": "P2_1/c", "cell": {"a": 6.166, "b": 10.399, "c": 7.989, "beta": 97.02}, "sites": [["Cs", "4e", 0.2385, 0.2163, 0.4773], ["Cs", "4e", 0.2582, 0.5834, 0.3183], ["C", "4e", 0.2542, 0.5803, 0.7367], ["O", "4e", 0.0982, 0.6262, 0.8141], ["O", "4e", 0.2415, 0.0364, 0.1774], ["O", "4e", 0.4234, 0.6504, 0.7154]]}}, "notes_on_the_results": {"notes": ["Relaxed Cs₂CO₃: space group P2_1/c, 24 atoms in the primitive cell, 22.04 Å³ per atom, 4.09 g/cm³", "Neighbours: Cs1 has 6 O at 2.99 to 3.24 Å [CsO₆ octahedron, angles 78 to 115°]. Cs2 has 8 O at 3.14 to 3.37 Å and 1 C at 3.31 Å [3 more C at 3.58 to 3.59 Å]. C has 3 O at 1.29 Å and 1 Cs at 3.31 Å. O1 has 1 C at 1.29 Å and 4 Cs at 2.99 to 3.24 Å. O2 has 1 C at 1.29 Å and 5 Cs at 3.05 to 3.21 Å. O3 has 1 C at 1.29 Å and 5 Cs at 3.11 to 3.37 Å. The shortest Cs–Cs distance is 3.95 Å.", "DFT ends in this structure both from the starting structure and from a learned potential's guess. Those two relaxations were in r²SCAN, from whose result PBE0 went on.", "Formation energy: −1.791 eV per atom, from bcc Cs (space group Im-3m), graphite (space group P6_3/mmc) and O₂ molecules.", "Magnetism: no moments.", "r²SCAN had relaxed the crystal to 21.17 Å³ per atom.", "Band gap (PBE0): 5.52 eV, direct, at Γ. On this structure r²SCAN's gap is 3.67 eV, and direct."]}, "run_times": {"this_calculation": ["The learned potential PET-MAD, first guess at the structure, which DFT may not use (24 atoms): 13 s on 4 vCPUs (Intel Xeon).", "r²SCAN single point, 4 runs (24 atoms): from 10 s (24 k-points, spin-polarised) to 15 s (80 k-points) on 16 vCPUs, summing to 51 s.", "r²SCAN single point (24 atoms, 8 k-points): 11 s on 4 vCPUs (Intel Xeon).", "r²SCAN relaxation, 2 runs (24 atoms): 12 s (12 k-points, 8 steps) and 16 s (24 k-points, 9 steps) on 16 vCPUs (AMD EPYC).", "PBE0 relaxation (24 atoms, 8 k-points, 11 steps): 2.5 min on 16 vCPUs (Intel Xeon).", "r²SCAN single point with band energies (24 atoms, 24 k-points, bands at 78 k-points): 44 s on 16 vCPUs (Intel Xeon).", "r²SCAN single point with band energies (24 atoms, 24 k-points, bands at 5 k-points): 16 s on 4 vCPUs (Intel Xeon).", "PBE0 single point (24 atoms, 12 k-points): 33 s on 16 vCPUs (Intel Xeon).", "Together these used 84 vCPU-minutes."]}}